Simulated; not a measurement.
{"formula": "YMgB", "space_group": "Cmcm", "property": "electric field gradients and quadrupole couplings", "method": {"name": "r²SCAN", "program": "dft", "known_error": "In our tests on 74 crystals, 83 quadrupole couplings of various elements lay typically 10% from the measured ones, and within 25% four times in five, though small ones can be far off."}, "notes": ["The gradients are for atoms at rest. Vzz is the tensor's principal value of largest size. A coupling is the size of eQVzz/h, for the isotope's tabulated quadrupole moment Q (Stone, IAEA, INDC(NDS)-0833, 2021)."], "caution": "Some of these results are doubtful; see the notes after them.", "structure": {"cell": {"a": 3.581, "b": 20.126, "c": 3.222}, "sites": [["Y", "4c", 0, 0.0801, 0.25], ["Mg", "4c", 0, 0.2968, 0.25], ["B", "4c", 0, 0.4849, 0.25]], "relaxed_in": "r²SCAN", "starting_structure": "a calculated one from the Alexandria database"}, "values": {"sites": {"Y": {"Vzz_1e21_V_per_m2": 5.42, "asymmetry": 0.28}, "Mg": {"Vzz_1e21_V_per_m2": -0.29, "asymmetry": 0.26, "isotope": "25Mg", "quadrupole_coupling_size_MHz": 1.37, "highest_NQR_line_MHz": 0.407}, "B": {"Vzz_1e21_V_per_m2": -1.0, "asymmetry": 0.07, "Vzz_axis": "along c", "isotope": "11B", "quadrupole_coupling_size_MHz": 0.978, "highest_NQR_line_MHz": 0.489}}}, "ground_state": {"method": "r²SCAN", "program": "dft", "energy_above_hull_meV_per_atom": 34, "magnetic_order": "none"}, "notes_on_the_results": {"notes": ["By Löwdin's projections, B's p orbital along the axis of Vzz holds 0.90 electrons, and the two across it 0.87 each on average. These counts move charge from anions to cations, so they compare only between sites with like neighbours, and to about 0.03 electron. In our tests an imbalance of under 0.2 electron followed the gradient poorly.", "At Y and Mg, a coarser mesh of k-points may change the gradient by up to a quarter, or by 0.04 × 10²¹ V/m² where it is small."]}, "run_times": {"this_property": ["r²SCAN single point with electric field gradients (6 atoms, 3,420 k-points): 12 s on 16 vCPUs (AMD EPYC).", "r²SCAN single point with electric field gradients (6 atoms, 1,600 k-points): 15 s on 4 vCPUs (AMD EPYC).", "r²SCAN single point (6 atoms, 768 k-points): 18 s on 4 vCPUs (AMD EPYC).", "Together these used 5.4 vCPU-minutes."]}}